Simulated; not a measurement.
{"property": "hyperfine couplings of a paramagnetic defect, as ESR and ENDOR would see them", "host": "crystalline InGaZnO₄, with Ga and Zn ordered in rows", "formula": "InGaZnO4", "defect": "P on a site of O", "symbol": "P_O", "charge": 0, "spin_S": "1/2", "lies_on": "site 3 of O's 4 kinds (2 Ga and 2 Zn at a mean 2.03 Å in the crystal)", "method": "Every coupling is calculated by DFT, and not measured, in the plane-wave PAW program VASP 6.6.1 (a patched build), with the tensors as in Szász, Hornos, Marsman and Gali (Phys. Rev. B 88, 075202). Each is under its method's name: the screened hybrid HSE06; DD-PBE0, an unscreened hybrid with a share of 1/ε∞ = 0.247 of exact exchange (with ε∞ from r²SCAN in our DFT code); the meta-GGA r²SCAN; or the GGA PBEsol. With less exact exchange a trapped carrier tends to spread further. The cell has 168 sites, on r²SCAN's lattice from our DFT code, with one mean-value k-point, a cutoff of 405 eV and the PAW files Ga_d_GW, In_d, O, P_GW and Zn_GW. The starting structure and the spin came from an earlier search over sites, shapes and spins, in r²SCAN and HSE06 in our DFT code. HSE06 relaxed it at that spin, aiming at forces under 0.05 eV/Å. Each method was then made self-consistent at that one structure and spin, from HSE06's orbitals. To show the one k-point's error, which is probably smaller in the hybrids, PBEsol was also run on a 2×2×2 Monkhorst–Pack mesh. The contact term includes VASP's perturbative term for the core's polarisation at O, which VASP finds with a GGA's potential in every method. It leaves out the frozen core's polarisation at Ga, In, P and Zn. The calculation is scalar-relativistic, with no spin–orbit coupling, and so has no g shift and no orbital term. It has no vibrations either. Nuclear spins, moments and abundances are from EasySpin's table, after Stone (IAEA INDC(NDS)-0658 and 0650). For Zn the quadrupole moment is from Stone's later table (INDC(NDS)-0833).", "lab_check": "For nuclei other than transition-metal guests' own, the method passed its check against 73 measured couplings of 45 centres: HSE06's median error in a coupling's size was 7%, with 65 within 30%. DD-PBE0's was 7%, r²SCAN's 10% and PBEsol's 19%. HSE06's median error in 16 measured quadrupole couplings' sizes was 8%, and 58 of 71 centres had the point group of their source's model. Signs weren't checked, and many of the measured values were read from abstracts or from others' tables. Another 8 measured centres have no finished calculation.", "known_error": "In tests in HSE06 on a few centres, the largest coupling of the atom with the most spin changed by up to 7% in a cell twice as large (5 centres, in SiC, AlN, Si₃N₄ and HfO₂), by up to 3% with a higher cutoff and finer grids (9 centres), and by under 1% when relaxed further (10). In the first two of those tests, weaker couplings changed by up to 11% and 6%. All of those were at the Γ point. For five more centres in smaller cells of InGaZnO₄, In₂O₃ and ZnO, three of them at a mean-value point, the higher cutoff and finer grids changed none by over 4%. In narrower gaps the spin reaches further, and the errors are larger: for Se⁺ in Si, in PBEsol, 512 sites on a mesh changed the nearest Si's coupling by about 20%, and a weaker one by over a factor of two. Each PAW file was tested on a few small radicals or free ions, against all-electron X2C in PySCF in the same functional, with the coupling's operator by our own code. Each isotope below has VASP's error in a for the worst test with s-like spin, and for the worst with pure p or d spin, whose a comes from polarisation alone, where there was such a test. Those errors are percentages of the all-electron HSE06 value, and a positive one lies on the side away from zero. With p or d spin, much of r²SCAN's and PBEsol's difference from HSE06 in a is this error in the core's treatment, so b and the atoms' spins compare the functionals more fairly. The field gradients weren't tested in that way. Quadrupole couplings of B, Zn, Ga, Ge and In may be somewhat off. Searching 47 defects again, with three times the random moves, found a state that was over 0.1 eV lower at 5 of their 154 stable charges (3%), all in oxides.", "definitions": "Couplings are for H = S·A·I, with the state's whole spin S, and include the sign of the isotope's magnetic moment. The isotropic part a is the contact term. The axial part b is half of the dipolar principal value of largest size, so an axial tensor has a + 2b along its axis and a − b across it. At g = 2, 28.0 MHz splits a line by 1 mT. Vzz is the electric field gradient's principal value of largest size, and η is |Vxx − Vyy|/|Vzz|. In the methods other than HSE06, b and Vzz are from the principal values whose axes lie nearest to HSE06's. An atom's spin is the net spin, in electrons, of all the space that is nearer to it than to any other atom, so a vacancy's is shared among its neighbours. The parts by angular momentum are those within its PAW sphere, which misses much of a diffuse orbital and can take in some of a neighbour's. Places are in Å from the defect's middle. They and the axes are in the Cartesian frame of the primitive cell below. A small v is a vacancy.", "notes": ["In the search this charge was never the lowest, at any Fermi level in the gap, so it would be seen only out of equilibrium, as after light or irradiation."], "structure_in_HSE06": {"in_words": "One P lies on a 4-fold site of O, with 2 Ga at 2.21 Å and 2 Zn at 2.22 to 2.42 Å.", "atoms_as_element_x_y_z_spin": ["P 0.00 0.00 0.00 0.58", "Ga -1.91 1.01 -0.46 0.00", "Ga -0.08 -2.16 -0.46 0.00", "Zn 1.88 1.08 -0.48 0.02", "Zn -0.02 -0.01 2.42 0.08", "O -0.11 -1.97 2.08 0.07", "O -1.76 0.89 2.10 0.07", "O 1.74 0.99 2.18 0.04"]}, "spin_on_all_atoms_by_element": {"HSE06": {"Ga": 0.01, "In": 0.0, "O": 0.31, "P": 0.58, "Zn": 0.1}, "DD-PBE0": {"Ga": 0.01, "In": 0.0, "O": 0.31, "P": 0.58, "Zn": 0.1}, "r²SCAN": {"Ga": 0.0, "In": 0.0, "O": 0.34, "P": 0.55, "Zn": 0.11}, "PBEsol": {"Ga": 0.01, "In": 0.01, "O": 0.37, "P": 0.49, "Zn": 0.12}, "PBEsol on the mesh": {"Ga": 0.01, "In": 0.01, "O": 0.37, "P": 0.49, "Zn": 0.12}}, "isotopes": {"³¹P": {"I": "1/2", "γ/2π_MHz/T": 17.251, "natural_abundance_percent": 100.0, "tests_on_radicals": {"with s-like spin": {"all_electron_a_in_HSE06_MHz": 1159, "VASP's_error_percent": {"HSE06": 2, "r²SCAN": -4, "PBEsol": 3}}, "with pure p spin": {"all_electron_a_in_HSE06_MHz": 131, "VASP's_error_percent": {"HSE06": 14, "r²SCAN": -21, "PBEsol": 31}}, "VASP's_error_in_b_in_HSE06_percent": -1}}, "⁶⁹Ga": {"I": "3/2", "γ/2π_MHz/T": 10.248, "Q_barn": 0.171, "natural_abundance_percent": 60.108, "tests_on_radicals": {"with s-like spin": {"all_electron_a_in_HSE06_MHz": 1783, "VASP's_error_percent": {"HSE06": -1, "r²SCAN": -3, "PBEsol": 0}}, "with pure p spin": {"all_electron_a_in_HSE06_MHz": -310, "VASP's_error_percent": {"HSE06": 22, "r²SCAN": 31, "PBEsol": 5}}, "VASP's_error_in_b_in_HSE06_percent": -2}}, "¹⁷O": {"I": "5/2", "γ/2π_MHz/T": -5.774, "Q_barn": -0.0256, "natural_abundance_percent": 0.038, "tests_on_radicals": {"with s-like spin": {"all_electron_a_in_HSE06_MHz": -275, "VASP's_error_percent": {"HSE06": 3, "r²SCAN": 15, "PBEsol": 6}}, "with pure p spin": {"all_electron_a_in_HSE06_MHz": -58.8, "VASP's_error_percent": {"HSE06": 5, "r²SCAN": 69, "PBEsol": 19}}, "VASP's_error_in_b_in_HSE06_percent": 2}}, "¹¹⁵In": {"I": "9/2", "γ/2π_MHz/T": 9.386, "Q_barn": 0.77, "natural_abundance_percent": 95.71, "tests_on_radicals": {"with s-like spin": {"all_electron_a_in_HSE06_MHz": 3007, "VASP's_error_percent": {"HSE06": -3, "r²SCAN": 0, "PBEsol": 1}}, "with pure p spin": {"all_electron_a_in_HSE06_MHz": -489, "VASP's_error_percent": {"HSE06": -3, "r²SCAN": 2, "PBEsol": -2}}, "VASP's_error_in_b_in_HSE06_percent": 0}}, "⁶⁷Zn": {"I": "5/2", "γ/2π_MHz/T": 2.669, "Q_barn": 0.122, "natural_abundance_percent": 4.1, "tests_on_radicals": {"with s-like spin": {"all_electron_a_in_HSE06_MHz": 577, "VASP's_error_percent": {"HSE06": -2, "r²SCAN": -1, "PBEsol": 0}}, "VASP's_error_in_b_in_HSE06_percent": 3}}}, "about_the_shells": "No symmetry was imposed on the runs. The approximate point group has those of the crystal's operations that keep the nearby atoms within 0.07 Å (0.2 Å in a flexible network, if its bonds match), and the main spins and their couplings within 15%, in HSE06 or on a mesh if one was run. Spins and tensors are averaged over it, since the supercell and its k-point often have less symmetry than the defect. Where they split like nuclei by more than that, the group found is too low. A shell is the nuclei of one element that lie about as far from the defect's middle and whose principal values match within about 5% of the largest, by symmetry or by chance. Its values are their mean, and its place, neighbours and axis are those of one of them. Only the defect's own atoms, those with the most spin and the most strongly coupled are given, and none that lies nearly as close to the defect's image in the next cell. The values are for one frozen structure, whose spin can be gathered on fewer atoms than ESR finds. A real centre that hops or tunnels between like distortions shows their average, and one on another of the host's sites may differ.", "approximate_point_group": "Cs", "shells": [{"nucleus": "³¹P", "count": 1, "role": "the defect's own and the one with the most spin in HSE06", "place_Å": "0.00 0.00 0.00", "neighbours": "2 Ga at 2.21 Å and 2 Zn at 2.22 to 2.42 Å", "spin_on_each_atom": {"HSE06": 0.582, "DD-PBE0": 0.582, "r²SCAN": 0.551, "PBEsol": 0.488, "PBEsol on the mesh": 0.486}, "spin_in_its_sphere_in_HSE06": {"s": 0.016, "p": 0.356}, "isotropic_a_MHz": {"HSE06": 204, "DD-PBE0": 197, "r²SCAN": 281, "PBEsol": 193, "PBEsol on the mesh": 192}, "axial_b_MHz": {"HSE06": 235, "DD-PBE0": 235, "r²SCAN": 220, "PBEsol": 198, "PBEsol on the mesh": 198}, "principal_values_in_HSE06_MHz": [673, -32.1, -29.1], "axis_of_b_in_HSE06": "-0.16 -0.09 0.98"}, {"nucleus": "⁶⁹Ga", "count": 2, "place_Å": "-0.08 -2.16 -0.46", "from_the_nearest_atom_with_the_most_spin_Å": 2.21, "neighbours": "3 O at 1.84 to 1.90 Å and 1 P at 2.21 Å", "spin_on_each_atom": {"HSE06": 0.0, "DD-PBE0": 0.001, "r²SCAN": -0.002, "PBEsol": 0.002, "PBEsol on the mesh": 0.002}, "spin_in_its_sphere_in_HSE06": {"s": -0.004, "p": -0.005, "d": 0.002}, "isotropic_a_MHz": {"HSE06": -70.3, "DD-PBE0": -69.9, "r²SCAN": -70.6, "PBEsol": -58.1, "PBEsol on the mesh": -57.9}, "axial_b_MHz": {"HSE06": -1.86, "DD-PBE0": -1.85, "r²SCAN": -2.03, "PBEsol": -1.09, "PBEsol on the mesh": -1.11}, "principal_values_in_HSE06_MHz": [-74.1, -70.2, -66.8], "quadrupole_coupling_eQVzz/h_MHz": {"HSE06": 21.8, "DD-PBE0": 21.9, "r²SCAN": 21.2, "PBEsol": 19.5, "PBEsol on the mesh": 19.6}, "η_in_HSE06": 0.43}, {"nucleus": "¹⁷O", "count": 2, "place_Å": "-0.11 -1.97 2.08", "from_the_nearest_atom_with_the_most_spin_Å": 2.87, "neighbours": "1 Ga at 1.84 Å and 2 Zn at 1.95 to 1.98 Å", "spin_on_each_atom": {"HSE06": 0.075, "DD-PBE0": 0.075, "r²SCAN": 0.079, "PBEsol": 0.083, "PBEsol on the mesh": 0.082}, "spin_in_its_sphere_in_HSE06": {"s": 0.006, "p": 0.061}, "isotropic_a_MHz": {"HSE06": -48.8, "DD-PBE0": -48.9, "r²SCAN": -51.2, "PBEsol": -45.1, "PBEsol on the mesh": -45.6}, "core's_part_of_a_in_HSE06_MHz": 9.64, "axial_b_MHz": {"HSE06": -12.2, "DD-PBE0": -12.2, "r²SCAN": -12.9, "PBEsol": -12.7, "PBEsol on the mesh": -12.5}, "principal_values_in_HSE06_MHz": [-73.3, -36.7, -36.5], "axis_of_b_in_HSE06": "0.00 0.86 -0.50", "quadrupole_coupling_eQVzz/h_MHz": {"HSE06": 4.68, "DD-PBE0": 4.69, "r²SCAN": 4.66, "PBEsol": 4.63, "PBEsol on the mesh": 4.62}, "η_in_HSE06": 0.5}, {"nucleus": "¹⁷O", "count": 1, "place_Å": "1.58 0.91 -2.42", "from_the_nearest_atom_with_the_most_spin_Å": 3.03, "neighbours": "1 Zn at 1.97 Å and 3 In at 2.15 to 2.17 Å", "spin_on_each_atom": {"HSE06": 0.047, "DD-PBE0": 0.046, "r²SCAN": 0.05, "PBEsol": 0.052, "PBEsol on the mesh": 0.051}, "spin_in_its_sphere_in_HSE06": {"s": 0.004, "p": 0.035}, "isotropic_a_MHz": {"HSE06": -29.3, "DD-PBE0": -29.3, "r²SCAN": -30.7, "PBEsol": -27.0, "PBEsol on the mesh": -27.6}, "core's_part_of_a_in_HSE06_MHz": 5.53, "axial_b_MHz": {"HSE06": -6.99, "DD-PBE0": -6.98, "r²SCAN": -7.67, "PBEsol": -7.49, "PBEsol on the mesh": -7.2}, "principal_values_in_HSE06_MHz": [-43.3, -22.4, -22.2], "axis_of_b_in_HSE06": "-0.54 -0.31 0.79", "quadrupole_coupling_eQVzz/h_MHz": {"HSE06": 1.22, "DD-PBE0": 1.23, "r²SCAN": 1.16, "PBEsol": 0.98, "PBEsol on the mesh": 0.97}, "η_in_HSE06": 0.82}, {"nucleus": "¹⁷O", "count": 1, "place_Å": "1.74 0.99 2.18", "from_the_nearest_atom_with_the_most_spin_Å": 2.96, "neighbours": "2 Ga at 1.86 to 1.87 Å and 1 Zn at 2.04 Å", "spin_on_each_atom": {"HSE06": 0.038, "DD-PBE0": 0.038, "r²SCAN": 0.041, "PBEsol": 0.044, "PBEsol on the mesh": 0.044}, "spin_in_its_sphere_in_HSE06": {"s": 0.004, "p": 0.031}, "isotropic_a_MHz": {"HSE06": -29.8, "DD-PBE0": -29.9, "r²SCAN": -31.7, "PBEsol": -30.0, "PBEsol on the mesh": -30.3}, "core's_part_of_a_in_HSE06_MHz": 4.79, "axial_b_MHz": {"HSE06": -6.42, "DD-PBE0": -6.44, "r²SCAN": -6.77, "PBEsol": -6.68, "PBEsol on the mesh": -6.75}, "principal_values_in_HSE06_MHz": [-42.6, -23.5, -23.3], "axis_of_b_in_HSE06": "0.82 0.47 0.33", "quadrupole_coupling_eQVzz/h_MHz": {"HSE06": 6.43, "DD-PBE0": 6.44, "r²SCAN": 6.4, "PBEsol": 6.35, "PBEsol on the mesh": 6.34}, "η_in_HSE06": 0.39}, {"nucleus": "¹¹⁵In", "count": 1, "place_Å": "-0.07 -0.04 -3.44", "from_the_nearest_atom_with_the_most_spin_Å": 3.44, "neighbours": "6 O at 2.13 to 2.24 Å", "spin_on_each_atom": {"HSE06": 0.001, "DD-PBE0": 0.001, "r²SCAN": 0.001, "PBEsol": 0.002, "PBEsol on the mesh": 0.002}, "spin_in_its_sphere_in_HSE06": {"s": -0.001, "p": -0.001}, "isotropic_a_MHz": {"HSE06": -34.5, "DD-PBE0": -34.4, "r²SCAN": -33.3, "PBEsol": -21.7, "PBEsol on the mesh": -20.2}, "axial_b_MHz": {"HSE06": -0.07, "DD-PBE0": -0.07, "r²SCAN": -0.16, "PBEsol": -0.2, "PBEsol on the mesh": -0.2}, "principal_values_in_HSE06_MHz": [-34.7, -34.5, -34.4], "quadrupole_coupling_eQVzz/h_MHz": {"HSE06": 170, "DD-PBE0": 170, "r²SCAN": 161, "PBEsol": 162, "PBEsol on the mesh": 163}, "η_in_HSE06": 0.8}, {"nucleus": "⁶⁷Zn", "count": 1, "place_Å": "-0.02 -0.01 2.42", "from_the_nearest_atom_with_the_most_spin_Å": 2.42, "neighbours": "4 O at 1.92 to 2.04 Å and 1 P at 2.42 Å", "spin_on_each_atom": {"HSE06": 0.08, "DD-PBE0": 0.08, "r²SCAN": 0.083, "PBEsol": 0.087, "PBEsol on the mesh": 0.087}, "spin_in_its_sphere_in_HSE06": {"s": 0.005, "p": 0.01, "d": 0.04}, "isotropic_a_MHz": {"PBEsol": 31.9, "PBEsol on the mesh": 32.3}, "axial_b_MHz": {"HSE06": 7.63, "DD-PBE0": 7.66, "r²SCAN": 8.08, "PBEsol": 7.93, "PBEsol on the mesh": 7.93}, "principal_values_in_HSE06_MHz": [34.2, 11.7, 11.0], "axis_of_b_in_HSE06": "-0.07 -0.04 1.00", "quadrupole_coupling_eQVzz/h_MHz": {"HSE06": -7.36, "DD-PBE0": -7.39, "r²SCAN": -6.85, "PBEsol": -6.89, "PBEsol on the mesh": -6.77}, "η_in_HSE06": 0.18}, {"nucleus": "¹⁷O", "count": 2, "place_Å": "-1.77 0.93 -2.36", "from_the_nearest_atom_with_the_most_spin_Å": 3.09, "neighbours": "1 Ga at 1.90 Å and 3 In at 2.18 to 2.24 Å", "spin_on_each_atom": {"HSE06": 0.023, "DD-PBE0": 0.023, "r²SCAN": 0.024, "PBEsol": 0.025, "PBEsol on the mesh": 0.025}, "spin_in_its_sphere_in_HSE06": {"s": 0.002, "p": 0.017}, "isotropic_a_MHz": {"HSE06": -12.2, "DD-PBE0": -12.1, "r²SCAN": -12.4, "PBEsol": -11.0, "PBEsol on the mesh": -11.2}, "core's_part_of_a_in_HSE06_MHz": 2.67, "axial_b_MHz": {"HSE06": -3.57, "DD-PBE0": -3.57, "r²SCAN": -3.77, "PBEsol": -3.56, "PBEsol on the mesh": -3.56}, "principal_values_in_HSE06_MHz": [-19.3, -8.7, -8.46], "axis_of_b_in_HSE06": "0.71 -0.32 0.63", "quadrupole_coupling_eQVzz/h_MHz": {"HSE06": -1.67, "DD-PBE0": -1.67, "r²SCAN": -1.61, "PBEsol": -1.61, "PBEsol on the mesh": -1.62}, "η_in_HSE06": 0.35}], "agreement_between_methods": {"about": "Each is against HSE06. The overlap is 1 − Σ|s − s′|/Σ(|s| + |s′|) over all atoms, and is 1 where their spins are the same. The counts and the mean are over the shells above that have a principal value of 5 MHz or more in HSE06, and the mean is of the changes' sizes, in the principal value whose axis lies nearest to that of HSE06's largest. DD-PBE0 has nearly HSE06's share of exact exchange in this host, so their agreement is little test.", "DD-PBE0": {"overlap_of_the_atoms'_spins": 1.0, "shells_with_the_same_sign_of_a": "8 of 8", "same_strongest_shell": true, "mean_change_in_the_largest_principal_value_percent": 0}, "r²SCAN": {"overlap_of_the_atoms'_spins": 0.96, "shells_with_the_same_sign_of_a": "8 of 8", "same_strongest_shell": true, "mean_change_in_the_largest_principal_value_percent": 4}, "PBEsol": {"overlap_of_the_atoms'_spins": 0.91, "shells_with_the_same_sign_of_a": "8 of 8", "same_strongest_shell": true, "mean_change_in_the_largest_principal_value_percent": 15}}, "host_crystal": {"space_group": "P2/m", "primitive_cell_Å": ["6.6346 0.0248 0.0275", "-1.6479 2.8543 0.0000", "1.6985 0.9806 8.6074"], "supercell_matrix": [[-2, -3, 1], [0, 3, -1], [-1, -3, -1]], "nearest_image_Å": 13.2}, "run_times": ["a rough start in PBEsol or PBEsol+U, an HSE06 relaxation, and the couplings in HSE06 and then in the three other methods, and in PBEsol on a mesh, in VASP (168 atoms): 11,806 s on 32 vCPUs (AMD EPYC)."]}